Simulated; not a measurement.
{"formula": "MnNi9Si2", "space_group": "P4/mmm", "property": "magnetic moments under pressure", "method": {"name": "r²SCAN, from cells of slightly less and more volume with the shape and atoms relaxed, at 0 K", "program": "dft", "known_error": "In our tests of r²SCAN on three strongly magnetic metals, the net moment's fall with pressure was within 12% of the measured one in two of them, but three times too small in YFe₂, and in 29 crystals whose d ln m/d ln V was 1 or more, another meta-GGA found no magnetic order in half, and typically differed by a factor of two in the rest."}, "notes": ["The remaining notes are on the crystal's structure and ground state.", "r²SCAN can give a metal moments that are too large, or that the real one lacks, and can choose the wrong order."], "structure": {"cell": {"a": 3.5, "c": 10.458}, "sites": [["Mn", "1a", 0, 0, 0], ["Ni", "1c", 0.5, 0.5, 0], ["Ni", "2e", 0, 0.5, 0.5], ["Ni", "2h", 0.5, 0.5, 0.3373], ["Ni", "4i", 0, 0.5, 0.1729], ["Si", "2g", 0, 0, 0.3334]], "relaxed_in": "r²SCAN", "starting_structure": "a calculated one from the Alexandria database"}, "values": {"log_moment_slope_with_log_volume": 0.97, "hydrostatic_bulk_modulus_GPa": 217}, "ground_state": {"method": "r²SCAN", "program": "dft", "energy_above_hull_meV_per_atom": 17, "magnetic_order": "ferromagnetic"}, "notes_on_the_results": {"notes": ["With 2% less and more volume (steps of 0.02 in ln V), and the shape and atoms relaxed, in the same magnetic order, the pressure changes by +4.55 and −4.13 GPa, which is a bulk modulus of 217 GPa. Each 1% of volume changes a by 0.33% and c by 0.34%.", "The integral of the spin density's size, which is 0.69 μB per atom, changes by −1.94% when squeezed and by +1.92% when stretched, so d ln m/d ln V is 0.97. The net moment changes by −0.114 and +0.111 μB per formula unit."]}, "run_times": {"this_property": ["r²SCAN relaxation in a fixed cell, 7 runs (12 atoms, 726 k-points, spin-polarised): from 15 s (3 steps) to 47 s (4 steps) on 16 vCPUs, summing to 3.5 min."]}}